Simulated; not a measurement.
{"material": "amorphous SiO₂/largely crystalline HfO₂ with an oxide layer of 75% La and 25% Lu", "family": "dipole layers between amorphous silica and largely crystalline hafnia", "design": {"dopant": "Lu", "codopant": "La", "share": 75}, "added_cations_1e14_per_cm2": {"La": 5.44, "Lu": 1.81}, "method": "Learned potentials made this structure. NEP89 quenched the two films, and PET-MAD relaxed them, and then, with every mass set to 25 u, melted the middle of the stack at 5000 K, held it at 3200 K for 4.5 ps, cooled it to 1400 K in 9 ps and then to 100 K, and relaxed it. r²SCAN at 500 eV (PAW, Γ point, dipole correction) then relaxed it for up to 12 steps, towards 0.12 eV/Å. Atoms tagged 0 stayed where the potentials put them, and those tagged 2 moved as one body. The undoped stacks' and crystalline oxides' values were calculated beforehand in the DFT code, with the same PAW files. A threshold shift is the vacuum step of a blank, which is the same stack with a layer of HfO₂, less this stack's.", "check_against_measurements": "This method missed its check: for six elements, differences between mean shifts were 0.32 V off, where 0.25 was allowed and predicting no change gives 0.44. That supports a large change's direction, and not its size. The other quantities are unchecked. No measured shift was compared for Lu.", "limits": "There is no silicon channel, gate metal or fixed charge, and the layer was put at the interface by hand. The potentials have no explicit long-range electrostatics. PET-MAD's energies favour large dipoles more than r²SCAN's do, so it probably exaggerates differences between layers. The slab's free faces can set its gap. The melt's height is fixed by an assumed volume for each oxide, which the added thickness mostly repeats.", "note": "This is one small glass. Its step scatters from glass to glass by 0.6 to 1.2 V, depending on the layer, so only the mean of many is a prediction. A state's shares are as the DFT code divides it among the atoms, and another division would give other shares.", "zero_of_the_shifts": "The blank only adds HfO₂ to HfO₂, which should shift nothing, yet its vacuum step lies 0.26 ± 0.05 V from that of the stack with no layer, for an unknown cause. So the zero of these shifts is unsure by about that much, and those from the blank were mostly more negative than the measured ones.", "threshold_shift_of_all_cells_V": {"mean": -0.518, "standard_error": 0.065, "cells": 128, "mean_from_the_stack_with_no_layer": -0.254}, "r2SCAN": {"vacuum_step_hafnia_less_silica_eV": -0.88, "slab_gap_eV": 4.245, "highest_filled_state_shares": {"Si": 0.0, "O": 0.95, "Hf": 0.05, "La": 0.0, "Lu": 0.0}, "lowest_empty_state_shares": {"Si": 0.01, "O": 0.42, "Hf": 0.34, "La": 0.21, "Lu": 0.01}, "threshold_shift_V": -0.814, "largest_force_left_eV_per_angstrom": 0.103, "dopants": {"La": {"effective_coordination_number": 5.11, "oxygen_bond_angstrom": 2.414, "share_of_its_oxygens_on_Si": 0.4, "share_of_its_oxygens_on_Hf": 0.68}, "Lu": {"effective_coordination_number": 5.8, "oxygen_bond_angstrom": 2.227, "share_of_its_oxygens_on_Si": 0.4, "share_of_its_oxygens_on_Hf": 0.6}}, "Si_O_Si_bridges": 42, "oxygens_on_one_Si": 12, "O_O_bonds": 0}, "structure_from_the_learned_potentials": {"cell_angstrom": [10.5, 10.5, 30.0], "elements": "Si O O O O O Si O O O O O Si Si O Si O O O Si O O O Si O Si Si Si O O Si Si O Si Si Si O O O Si Si O Si O O Si O O O O O Si O Si O O O O Si O Si O Si O O O O O O O O O O O O O O O Hf Hf O O O O O Hf Hf Hf Hf O O O O O O O Hf O Hf Hf O Hf O Hf Hf O O O O O Hf O O O O O O Hf O O O Hf O O Hf Hf O Hf O O Hf O Hf Hf O Hf O O O O O O Hf Hf O La O O O La Lu O La O Lu La O O La O O La O O", "tags": "11011111001111111000010010000111011000100000100000101010101000101110011111122212122121211121221121222221222111211212211212111112221221221112221111111111111111111111", "positions_angstrom": [[0.164, 2.163, 11.985], [3.031, 7.374, 12.974], [5.498, 1.942, 8.061], [6.57, 6.827, 11.204], [9.741, 3.43, 12.479], [4.009, 7.54, 10.249], [2.663, 6.747, 9.757], [1.216, 5.519, 16.184], [8.62, 5.064, 6.961], [3.021, 6.167, 8.267], [4.774, 0.752, 14.81], [5.465, 3.412, 14.448], [5.43, 7.975, 10.902], [5.381, 1.862, 13.798], [4.514, 5.084, 12.604], [8.956, 4.76, 13.002], [7.349, 4.63, 13.271], [2.45, 4.68, 6.058], [6.457, 4.384, 8.29], [3.416, 8.642, 6.522], [3.221, 0.674, 7.701], [8.317, 5.961, 9.452], [1.993, 8.897, 7.318], [6.089, 3.212, 7.238], [10.215, 1.897, 10.443], [8.752, 9.887, 7.583], [2.376, 6.126, 6.752], [6.188, 8.374, 8.073], [5.011, 3.895, 6.235], [3.68, 1.542, 10.147], [3.029, 5.828, 12.567], [3.076, 1.4, 11.688], [9.232, 0.253, 6.284], [8.202, 6.828, 10.84], [0.808, 2.112, 16.359], [0.744, 7.982, 7.844], [3.233, 3.182, 8.054], [9.786, 8.64, 7.756], [1.268, 7.613, 9.416], [7.53, 5.58, 8.077], [8.826, 3.444, 6.862], [0.48, 1.343, 7.901], [0.002, 1.269, 6.341], [3.533, 9.895, 5.492], [2.415, 5.728, 11.009], [3.462, 3.5, 6.454], [7.404, 2.807, 6.391], [4.726, 8.61, 7.455], [8.807, 0.345, 8.902], [3.287, 2.171, 5.547], [5.618, 6.158, 14.654], [3.953, 1.818, 8.602], [1.776, 2.402, 11.912], [2.821, 0.724, 6.094], [1.973, 5.037, 13.566], [9.991, 2.781, 5.934], [4.35, 1.95, 12.541], [9.069, 2.975, 8.404], [5.742, 4.891, 13.7], [6.768, 6.92, 7.655], [9.789, 1.638, 8.961], [0.836, 6.633, 6.914], [0.964, 4.732, 14.781], [7.237, 9.408, 7.409], [2.651, 10.405, 12.099], [10.24, 0.802, 12.71], [2.077, 1.057, 16.613], [3.229, 7.18, 5.841], [1.272, 0.677, 5.58], [8.822, 8.31, 10.834], [6.844, 1.298, 13.361], [6.158, 8.788, 9.643], [5.651, 5.006, 19.471], [1.673, 9.357, 14.419], [2.823, 3.905, 19.066], [9.969, 5.345, 24.459], [1.912, 5.351, 24.498], [7.48, 3.603, 22.69], [4.91, 0.075, 20.386], [0.764, 0.096, 24.079], [8.69, 8.824, 20.839], [10.006, 3.595, 22.502], [1.913, 8.844, 24.499], [6.921, 1.59, 16.921], [4.713, 5.357, 24.44], [2.614, 1.857, 18.6], [3.344, 8.85, 22.964], [4.57, 3.641, 20.366], [2.407, 5.576, 17.975], [3.438, 1.772, 20.651], [4.715, 1.856, 24.442], [6.02, 2.023, 20.295], [10.006, 7.097, 22.502], [4.754, 7.102, 22.482], [3.629, 10.41, 18.673], [8.956, 1.692, 20.683], [8.597, 5.353, 22.986], [8.777, 7.461, 18.685], [8.596, 1.853, 22.986], [0.764, 7.098, 24.081], [7.482, 7.105, 22.691], [6.004, 0.105, 24.074], [4.713, 8.854, 24.438], [0.904, 9.737, 16.132], [0.765, 3.596, 24.081], [2.226, 0.097, 22.681], [4.753, 3.6, 22.486], [6.157, 0.016, 18.803], [8.214, 3.419, 18.53], [3.55, 8.926, 20.844], [6.006, 3.604, 24.073], [8.893, 5.426, 20.876], [0.699, 8.65, 20.449], [7.153, 5.355, 24.503], [8.742, 10.424, 18.738], [2.228, 3.6, 22.684], [9.969, 8.853, 24.458], [5.539, 7.24, 16.416], [0.515, 5.885, 19.034], [1.915, 1.846, 24.498], [6.893, 8.971, 16.761], [6.006, 7.104, 24.071], [9.718, 8.79, 15.79], [8.558, 9.399, 13.321], [4.808, 6.975, 20.242], [9.869, 7.074, 20.314], [3.106, 7.113, 19.083], [3.345, 1.849, 22.967], [7.156, 1.856, 24.508], [7.478, 0.106, 22.692], [7.537, 1.606, 18.958], [7.153, 8.856, 24.504], [3.344, 5.352, 22.966], [9.971, 10.405, 20.358], [2.225, 7.1, 22.679], [8.596, 8.855, 22.985], [1.45, 8.445, 17.49], [4.39, 2.268, 17.789], [7.272, 5.96, 16.639], [4.752, 0.103, 22.485], [9.973, 1.847, 24.455], [10.004, 0.093, 22.499], [2.229, 8.998, 19.246], [7.256, 8.778, 18.923], [1.148, 0.458, 19.355], [7.538, 10.273, 11.651], [4.153, 5.715, 16.991], [5.402, 9.03, 12.118], [5.719, 7.478, 18.472], [8.082, 0.019, 15.33], [5.042, 0.259, 16.901], [9.078, 5.993, 11.96], [0.296, 9.094, 12.566], [4.388, 8.762, 15.788], [3.773, 9.23, 13.73], [9.402, 6.658, 16.665], [0.963, 3.134, 15.108], [3.672, 5.379, 20.985], [6.122, 4.032, 17.191], [9.879, 5.166, 14.352], [6.019, 8.746, 20.576], [10.054, 3.73, 19.905], [0.835, 2.876, 17.789], [10.16, 1.013, 16.054]]}, "structure_after_r2SCAN": {"cell_angstrom": [10.5, 10.5, 30.0], "elements": "Si O O O O O Si O O O O O Si Si O Si O O O Si O O O Si O Si Si Si O O Si Si O Si Si Si O O O Si Si O Si O O Si O O O O O Si O Si O O O O Si O Si O Si O O O O O O O O O O O O O O O Hf Hf O O O O O Hf Hf Hf Hf O O O O O O O Hf O Hf Hf O Hf O Hf Hf O O O O O Hf O O O O O O Hf O O O Hf O O Hf Hf O Hf O O Hf O Hf Hf O Hf O O O O O O Hf Hf O La O O O La Lu O La O Lu La O O La O O La O O", "tags": "11011111001111111000010010000111011000100000100000101010101000101110011111122212122121211121221121222221222111211212211212111112221221221112221111111111111111111111", "positions_angstrom": [[0.098, 1.929, 11.976], [3.031, 7.15, 12.982], [5.498, 1.942, 8.061], [6.518, 6.689, 11.133], [9.64, 3.191, 12.461], [3.976, 7.477, 10.26], [2.624, 6.704, 9.757], [1.039, 5.254, 16.091], [8.62, 5.064, 6.961], [3.021, 6.167, 8.267], [4.554, 0.644, 14.693], [5.392, 3.274, 14.436], [5.412, 7.877, 10.879], [5.288, 1.736, 13.759], [4.395, 4.83, 12.515], [8.847, 4.536, 12.915], [7.233, 4.392, 13.092], [2.45, 4.68, 6.058], [6.457, 4.384, 8.29], [3.416, 8.642, 6.522], [3.221, 0.674, 7.701], [8.343, 5.91, 9.436], [1.993, 8.897, 7.318], [6.089, 3.212, 7.238], [10.312, 1.918, 10.389], [8.752, 9.887, 7.583], [2.376, 6.126, 6.752], [6.188, 8.374, 8.073], [5.011, 3.895, 6.235], [3.616, 1.544, 10.126], [2.947, 5.634, 12.516], [3.084, 1.293, 11.678], [9.232, 0.253, 6.284], [8.154, 6.716, 10.837], [0.665, 1.822, 16.186], [0.744, 7.982, 7.844], [3.233, 3.182, 8.054], [9.786, 8.64, 7.756], [1.247, 7.585, 9.407], [7.53, 5.58, 8.077], [8.826, 3.444, 6.862], [0.48, 1.343, 7.901], [0.002, 1.269, 6.341], [3.533, 9.895, 5.492], [2.346, 5.632, 10.952], [3.462, 3.5, 6.454], [7.404, 2.807, 6.391], [4.726, 8.61, 7.455], [8.807, 0.345, 8.902], [3.287, 2.171, 5.547], [5.567, 6.05, 14.415], [3.953, 1.818, 8.602], [1.711, 2.153, 12.051], [2.821, 0.724, 6.094], [1.831, 4.854, 13.476], [9.991, 2.781, 5.934], [4.368, 1.941, 12.446], [9.069, 2.975, 8.404], [5.652, 4.701, 13.578], [6.768, 6.92, 7.655], [9.789, 1.638, 8.961], [0.836, 6.633, 6.914], [0.825, 4.492, 14.679], [7.237, 9.408, 7.409], [2.842, 10.269, 12.029], [10.02, 0.514, 12.486], [1.975, 0.808, 16.47], [3.229, 7.18, 5.841], [1.272, 0.677, 5.58], [8.782, 8.193, 10.865], [6.758, 1.148, 13.403], [6.149, 8.738, 9.651], [5.456, 4.584, 19.366], [1.688, 9.214, 14.29], [2.524, 3.513, 18.933], [9.694, 4.889, 24.258], [1.636, 4.895, 24.297], [7.204, 3.147, 22.489], [4.681, -0.403, 20.195], [0.488, -0.361, 23.878], [8.432, 8.384, 20.626], [9.731, 3.138, 22.3], [1.638, 8.388, 24.297], [6.635, 1.181, 16.77], [4.438, 4.901, 24.239], [2.318, 1.49, 18.541], [3.069, 8.393, 22.762], [4.316, 3.191, 20.151], [2.224, 5.19, 17.823], [3.156, 1.349, 20.514], [4.44, 1.4, 24.24], [5.769, 1.477, 20.184], [9.73, 6.641, 22.301], [4.479, 6.645, 22.28], [3.34, 10.043, 18.515], [8.668, 1.229, 20.505], [8.322, 4.896, 22.785], [8.608, 6.962, 18.528], [8.321, 1.396, 22.784], [0.489, 6.641, 23.879], [7.207, 6.648, 22.489], [5.729, -0.351, 23.872], [4.438, 8.398, 24.236], [0.826, 9.475, 15.952], [0.49, 3.14, 23.879], [1.95, -0.359, 22.479], [4.478, 3.144, 22.284], [5.91, -0.506, 18.542], [7.946, 2.926, 18.394], [3.292, 8.501, 20.656], [5.731, 3.148, 23.872], [8.642, 4.99, 20.679], [0.455, 8.248, 20.272], [6.878, 4.898, 24.302], [8.517, 9.989, 18.524], [1.953, 3.144, 22.482], [9.694, 8.397, 24.256], [5.435, 6.898, 16.26], [0.398, 5.453, 18.991], [1.64, 1.39, 24.297], [7.14, 8.229, 16.58], [5.731, 6.648, 23.869], [9.77, 8.506, 15.222], [8.194, 9.188, 13.262], [4.586, 6.52, 20.059], [9.694, 6.603, 20.144], [2.92, 6.76, 18.862], [3.07, 1.393, 22.765], [6.881, 1.4, 24.307], [7.203, -0.35, 22.49], [7.26, 1.13, 18.831], [6.878, 8.4, 24.303], [3.069, 4.896, 22.764], [9.72, 9.968, 20.179], [1.95, 6.644, 22.478], [8.321, 8.399, 22.783], [1.16, 8.129, 17.315], [4.215, 1.986, 17.938], [7.091, 5.483, 16.412], [4.477, -0.354, 22.284], [9.698, 1.39, 24.253], [9.729, -0.363, 22.298], [1.984, 8.594, 19.079], [7.101, 8.303, 18.807], [0.879, 0.095, 19.216], [7.451, 10.276, 11.588], [3.987, 5.35, 16.817], [5.418, 8.911, 12.1], [5.583, 7.022, 18.316], [7.875, -0.33, 15.306], [4.675, 0.113, 16.777], [9.008, 5.844, 11.955], [-0.087, 8.699, 12.757], [4.478, 8.602, 15.716], [3.742, 9.057, 13.608], [9.08, 6.508, 16.38], [0.839, 2.88, 14.968], [3.416, 4.944, 20.771], [5.97, 3.667, 17.09], [9.741, 4.94, 14.278], [5.777, 8.312, 20.422], [9.79, 3.298, 19.727], [0.575, 2.52, 17.635], [10.047, 0.698, 15.846]]}, "run_times": ["melt and quench of 2 cells with the learned potential PET-MAD, 64 runs (164 atoms): 2,238 to 6,788 s each on 4 vCPUs (AMD EPYC, Intel Xeon).", "r²SCAN relaxation, 128 runs (164 atoms): 142 to 1,430 s each on 16 vCPUs (AMD EPYC, Intel Xeon).", "HSE06 single point, 4 runs (164 atoms): 454 to 847 s each on 16 vCPUs (AMD EPYC, Intel Xeon)."]}